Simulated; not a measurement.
{"formula": "HoMn2Ge2", "space_group": "I4/mmm", "property": "altermagnetism and spin splitting", "method": {"name": "r²SCAN", "program": "our DFT code", "known_error": "Its classing of a given order agreed with a second analysis for all 137 antiferromagnets in our tests, so it is as sure as the calculated order and structure."}, "notes": ["In the calculated order, spins are opposed in all of the Mn–Mn pairs at 2.87 Å and in none at 4.06 Å. The real crystal's pattern can be another.", "The class leaves out the moments of the 4f electrons that are held in the core, and so holds only while those have no order of their own.", "The remaining notes are on the crystal's structure and ground state.", "Ho is calculated as trivalent, with its 4f electrons held in the core, so their moment and levels are left out. Its PAW file is pslibrary's, regenerated with an added f projector that was set by agreement with VASP.", "r²SCAN can give a metal moments that are too large, or that the real one lacks, and can choose the wrong order.", "r²SCAN's large moments on Mn made several metals' volumes over 5% too large in our tests."], "caution": "The crystal's structure or ground state is in some doubt; see the notes after the results.", "values": {"is_altermagnet_without_4f_moments": false, "largest_spin_moment_within_a_sphere_without_4f_moments_μB": 3.49}, "structure": {"cell": {"a": 4.055, "c": 10.857}, "sites": [["Ho", "2a", 0, 0, 0], ["Mn", "4d", 0, 0.5, 0.25], ["Ge", "4e", 0, 0, 0.3849]], "relaxed_in": "r²SCAN", "starting_structure": "a calculated one from the Materials Project"}, "ground_state": {"method": "r²SCAN", "program": "our DFT code", "energy_above_hull_meV_per_atom": 0, "magnetic_order_without_4f_moments": "antiferromagnetic"}, "notes_on_the_results": {"notes": ["It isn't an altermagnet, since a translation takes one spin's atoms to the other's, which makes the two spins' bands the same at every k-point. None of the orders that were searched is one.", "The remaining notes are on the crystal's structure and ground state.", "In its magnetic order, a distortion shifts atoms by up to 0.03 Å, which is averaged out in the structure that is given."]}}